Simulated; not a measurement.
{"formula": "Ca2RhSn8", "space_group": "P4/mmm", "property": "relaxed structure and formation energy", "method": {"name": "r²SCAN", "program": "dft", "known_error": "On alloys and other crystals with few anions or none in our tests, it missed measured formation enthalpies by 0.05 eV per atom and volumes by 1.5% on average. Its competing phases and elements may have used any of our builds. Put on one zero, their energies agreed within 0.13 meV per atom in nine of ten, but about one magnetic run in fifty ended in another state."}, "notes": ["A learned potential took the relaxation's first steps, and DFT finished it. No distortion of lower symmetry was looked for, except any that an order of spins or orbitals brings, so the crystal may be unstable against one.", "The values with spin–orbit coupling rest on a further run, with no atom moved. All the others leave it out.", "The hull is built from a list of measured and predicted phases of these elements, in the same method. Most of those were relaxed by a learned potential and then loosely by DFT, which in a few left the potential's cell as it was.", "In our tests the cohesive energies of 22 transition metals missed by 0.4 eV per atom on average, and a compound carries its elements' errors in proportion.", "The states at the Fermi level are averaged over about 0.1 eV.", "A label such as Sn1 counts that element's sites, in the structure's order.", "The formation energy is relative to fcc Ca, fcc Rh and grey Sn.", "Our list of phases has no other structure of this formula, so none was compared.", "r²SCAN puts grey tin, the reference for Sn, about 0.1 eV per atom too far below white tin, the metal (against the real difference in Mehl et al., arXiv:2010.07168). So a metal's formation energy can be about 0.1 eV too high for each Sn atom, as our fit to measured intermetallics also finds, with a wide scatter. That changes its energy above the hull only where elemental Sn is a competing phase."], "structure": {"cell": {"a": 4.697, "c": 12.523}, "sites": [["Ca", "2g", 0, 0, 0.3063], ["Rh", "1a", 0, 0, 0], ["Sn", "2e", 0, 0.5, 0.5], ["Sn", "2h", 0.5, 0.5, 0.3044], ["Sn", "4i", 0, 0.5, 0.1205]], "relaxed_in": "r²SCAN", "before_relaxation": {"source": "a calculated one from the Alexandria database", "space_group": "P4/mmm", "cell": {"a": 4.733, "c": 12.564}, "sites": [["Ca", "2g", 0, 0, 0.306], ["Rh", "1a", 0, 0, 0], ["Sn", "2e", 0, 0.5, 0.5], ["Sn", "2h", 0.5, 0.5, 0.3072], ["Sn", "4i", 0, 0.5, 0.1208]]}}, "values": {"formation_energy_eV_per_atom": -0.343, "energy_above_hull_meV_per_atom": 68, "cohesive_energy_eV_per_atom": 3.59, "band_gap_eV": 0.0, "states_at_fermi_level_per_eV_per_atom": 0.25, "unenhanced_sommerfeld_coefficient_mJ_per_K2_per_mol_of_atoms": 0.6, "density_g_per_cm3": 6.81, "volume_Å3_per_atom": 25.12, "magnetic_order": "none", "formation_energy_with_spin_orbit_eV_per_atom": -0.341, "band_gap_with_spin_orbit_eV": 0.0, "states_at_fermi_level_with_spin_orbit_per_eV_per_atom": 0.26, "dimensions_of_bonding": 3, "is_polar": false, "nearest_neighbours_Å": {"Rh–Sn": 2.79, "Sn–Sn": 3.02, "Ca–Sn": 3.31}, "neighbours": {"Ca": "12 Sn (4 at 3.31, 4 at 3.32 and 4 at 3.38 Å)", "Rh": "8 Sn at 2.79 Å [cube]", "Sn1": "8 Sn (4 at 3.32 and 4 at 3.39 Å) and 4 Ca at 3.38 Å", "Sn2": "8 Sn (4 at 3.29 and 4 at 3.39 Å) and 4 Ca at 3.32 Å", "Sn3": "2 Rh at 2.79 Å, 7 Sn (1 at 3.02, 2 at 3.29 and 4 at 3.32 Å) and 2 Ca at 3.31 Å"}, "shortest_distances_of_other_pairs_Å": {"Ca–Rh": 3.84}, "lowest_mixture_of_other_formulas": [{"formula": "Ca3Rh4Sn13", "space_group": "Pm-3n", "share_of_atoms": 0.455, "formation_energy_eV_per_atom": -0.494, "structure_is_from": "the Materials Project"}, {"formula": "CaSn2", "space_group": "R-3m", "share_of_atoms": 0.341, "formation_energy_eV_per_atom": -0.548, "structure_is_by_analogy": true}, {"formula": "Sn", "share_of_atoms": 0.204}], "energy_above_that_mixture_meV_per_atom": 68}, "notes_on_the_results": {"notes": ["No moments survive from a start with parallel spins."]}, "run_times": {"relaxation_and_ground_state": ["The learned potential PET-MAD, first guess at the structure, which DFT may not use (11 atoms): 8 s on 4 vCPUs (AMD EPYC).", "r²SCAN single point, 4 runs (11 atoms): from 10 s (128 k-points, light settings) to 21 s (324 k-points) on 4 vCPUs (AMD EPYC), summing to 59 s.", "r²SCAN relaxation (11 atoms, 128 k-points, 4 steps): 9 s on 16 vCPUs (AMD EPYC).", "r²SCAN single point with band energies (11 atoms, 196 k-points, bands at 107 k-points): 15 s on 16 vCPUs (AMD EPYC).", "r²SCAN single point with density of states (11 atoms, 72 k-points, 576-point k-mesh for the density of states): 20 s on 4 vCPUs (AMD EPYC).", "r²SCAN+SOC single point with density of states (11 atoms, 72 k-points, 576-point k-mesh for the density of states): 27 s on 16 vCPUs (AMD EPYC).", "Together these used 19 vCPU-minutes."]}}